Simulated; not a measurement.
{"formula": "YIr4Ga6", "space_group": "P-6m2", "property": "relaxed structure and formation energy", "method": {"name": "r²SCAN", "program": "our DFT code", "known_error": "On alloys and other crystals with few anions or none in our tests, it missed measured formation enthalpies by 0.05 eV per atom and volumes by 1.5% on average. Its competing phases and elements may have used any of our builds. Put on one zero, their energies agreed within 0.13 meV per atom in nine of ten, but about one magnetic run in fifty ended in another state."}, "notes": ["A learned potential took the relaxation's first steps, and DFT finished it. No distortion of lower symmetry was looked for, except any that an order of spins or orbitals brings, so the crystal may be unstable against one.", "The values with spin–orbit coupling rest on a further run, with no atom moved. All the others leave it out. In our tests on six compounds, our DFT code and VASP differed by 0.01 eV per atom on average in the coupling's effect on the formation energy.", "The hull is built from a list of measured and predicted phases of these elements, in the same method. Most of those were relaxed by a learned potential and then loosely by DFT, which in a few left the potential's cell as it was.", "In our tests the cohesive energies of 22 transition metals missed by 0.4 eV per atom on average, and a compound carries its elements' errors in proportion.", "The states at the Fermi level are averaged over about 0.1 eV.", "A label such as Ir1 counts that element's sites, in the structure's order.", "The formation energy is relative to hcp Y (ferromagnetic in r²SCAN, unlike the real metal; the moments lower that metal by about 40 meV per Y atom), fcc Ir and α-Ga.", "Our list of phases has no other structure of this formula, so none was compared."], "values": {"formation_energy_eV_per_atom": -0.615, "energy_above_hull_meV_per_atom": 43, "cohesive_energy_eV_per_atom": 5.13, "band_gap_eV": 0.0, "states_at_fermi_level_per_eV_per_atom": 0.41, "unenhanced_sommerfeld_coefficient_mJ_per_K2_per_mol_of_atoms": 0.96, "density_g_per_cm3": 11.78, "volume_Å3_per_atom": 16.36, "magnetic_order": "none", "formation_energy_with_spin_orbit_eV_per_atom": -0.6, "band_gap_with_spin_orbit_eV": 0.0, "states_at_fermi_level_with_spin_orbit_per_eV_per_atom": 0.42, "dimensions_of_bonding": 3, "is_polar": false, "nearest_neighbours_Å": {"Ir–Ga": 2.52, "Y–Ga": 3.12}, "neighbours": {"Y": "6 Ga at 3.12 Å and 6 Ir at 3.21 Å", "Ir1": "9 Ga (3 at 2.53 and 6 at 2.63 Å) [tricapped trigonal prism]", "Ir2": "6 Ga (2 at 2.52 and 4 at 2.56 Å), 2 Ir at 2.89 Å and 2 Y at 3.21 Å", "Ga1": "5 Ir (1 at 2.53 and 4 at 2.56 Å) and 6 Ga at 2.96 Å", "Ga2": "4 Ir (2 at 2.52 and 2 at 2.63 Å), 6 Ga (4 at 2.96 and 2 at 3.10 Å) and 2 Y at 3.12 Å"}, "shortest_distances_of_other_pairs_Å": {"Y–Y": 3.84}, "lowest_mixture_of_other_formulas": [{"formula": "Ir3Ga5", "space_group": "P-4n2", "share_of_atoms": 0.558, "formation_energy_eV_per_atom": -0.517, "structure_is_from": "the Materials Project"}, {"formula": "Y2Ir3Ga5", "space_group": "Ibam", "share_of_atoms": 0.333, "formation_energy_eV_per_atom": -0.843, "structure_is_from": "Alexandria"}, {"formula": "Y4Ir9Ga5", "space_group": "R-3m", "share_of_atoms": 0.109, "formation_energy_eV_per_atom": -0.817, "structure_is_from": "our own calculations"}], "energy_above_that_mixture_meV_per_atom": 43}, "structure": {"cell": {"a": 7.353, "c": 3.843}, "sites": [["Y", "1a", 0, 0, 0], ["Ir", "1c", "1/3", "2/3", 0], ["Ir", "3k", 0.7977, 0.2023, 0.5], ["Ga", "3j", 0.5323, 0.4677, 0], ["Ga", "3k", 0.1926, 0.8074, 0.5]], "relaxed_in": "r²SCAN", "before_relaxation": {"source": "a guess, made by putting other elements into a known structure and scaling its cell", "space_group": "P-6m2", "cell": {"a": 7.366, "c": 3.917}, "sites": [["Y", "1a", 0, 0, 0], ["Ir", "1c", "1/3", "2/3", 0], ["Ir", "3k", 0.7955, 0.2045, 0.5], ["Ga", "3j", 0.5318, 0.4682, 0], ["Ga", "3k", 0.1956, 0.8044, 0.5]]}}, "notes_on_the_results": {"notes": ["No lower state came from starting with parallel or opposed spins."]}, "run_times": {"relaxation_and_ground_state": ["The learned potential PET-MAD, first guess at the structure, which DFT may not use (11 atoms): 12 s on 4 vCPUs (AMD EPYC).", "Our DFT code, r²SCAN single point, 12 runs (11 atoms): from 7 s (225 k-points, light settings) to 35 s (225 k-points, spin-polarised, light settings) on 4 vCPUs (AMD EPYC), summing to 3.2 min.", "Our DFT code, r²SCAN single point, 3 runs (22 atoms, spin-polarised, light settings): from 20 s (5×5×5 k-mesh) to 81 s (180 k-points) on 16 vCPUs, summing to 2.8 min.", "Our DFT code, r²SCAN relaxation (11 atoms, 250 k-points, 6 steps): 19 s on 4 vCPUs (AMD EPYC).", "Our DFT code, r²SCAN single point with band energies (11 atoms, 270 k-points, bands at 128 k-points): 15 s on 16 vCPUs (AMD EPYC).", "Our DFT code, r²SCAN single point with density of states (11 atoms, 128 k-points, 1,024-point k-mesh for the density of states): 16 s on 4 vCPUs (AMD EPYC).", "Our DFT code, r²SCAN+SOC single point with density of states (11 atoms, 128 k-points, 1,024-point k-mesh for the density of states): 20 s on 16 vCPUs (AMD EPYC).", "Together these used 69 vCPU-minutes."]}}